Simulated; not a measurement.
{"material": "monolayer Sb₂Te₃ on Re(10-10)", "family": "contacts to monolayer semiconductors", "design": {"channel": "Sb2Te3", "contact": "Re", "face": "(10-10)"}, "method": "r²SCAN+rVV10 with PAW at 420 eV and 0.1 eV of Gaussian smearing relaxes one sheet on a slab at least 6.5 Å thick, from a structure that the learned potential PET-MAD has chosen and relaxed. A metal's values are the mean of two thicknesses. The free sheet's band edges are HSE06's, with spin–orbit shifts from r²SCAN in VASP.", "check_against_measurements": {"summary": "Against published spectra of 18 monolayers on clean conductors (such as those of Bruix et al.), hole barriers were 0.20 eV off (root mean square, and 0.64 at worst), and the change from one channel to another 0.13 eV off, while three monolayer transistors' electron barriers (Xing et al. and Liu et al.) were 0.16 to 0.63 eV under the calculated ones. The change from one contact to another is much less sure: in those spectra it was 0.23 eV off, no better than predicting no change (0.20), and in devices, mostly of thicker flakes that were calculated as one sheet, it was 0.34 eV off against 0.42, a gain that rests on one laboratory's series, with only 5 of 14 large calculated changes measured at half their size or more. One more measured contact gave no result, as its relaxation didn't settle. A later comparison, with one spectrum each of MoSSe, WSSe, PtTe₂, phosphorene, arsenene and PbI₂ (such as that of Sakano et al.), was worse: their hole barriers were 0.38 eV off (0.73 for phosphorene), and a change of channel 0.41 eV, against 0.73 for predicting none. Beyond those, only the dichalcogenides of Mo and W, PtSe₂, InSe and GaSe were compared. The other properties, the metallic compounds and most of the other contacts weren't.", "properties": {"electron barrier": {"bar": "missed, with an error of 0.23 eV in a change of contact in spectra, against 0.20 for predicting no change, though it met the bar in devices and, over all the spectra, for a change of channel", "least_change_taken_as_resolved": "0.45 eV"}, "hole barrier": {"bar": "missed, with an error of 0.23 eV in a change of contact in spectra, against 0.20 for predicting no change, though it met the bar in devices and, over all the spectra, for a change of channel", "least_change_taken_as_resolved": "0.45 eV"}}, "failed": {"a barrier's change between two contacts, against spectra": "an error in a change of 0.23 eV, against a bar of 0.40 and 0.20 for predicting no change, though it beat that against devices"}}, "no_result": "The atoms were still rearranging after 21 steps of relaxation.", "run_times": ["starting structure from the learned potential PET-MAD, 2 runs (94 to 110 atoms): 124 to 158 s each on 16 vCPUs (AMD EPYC).", "r²SCAN+rVV10 relaxation in our DFT code, 3 runs (94 atoms): 5,525 to 6,140 s each on 16 vCPUs (AMD EPYC, Intel Xeon).", "r²SCAN+rVV10 relaxation in our DFT code, 3 runs (110 atoms): 1,423 to 5,573 s each on 60 vCPUs (AMD EPYC, Intel Xeon).", "r²SCAN+rVV10 single point in our DFT code (110 atoms): 296 s on 60 vCPUs (AMD EPYC).", "r²SCAN+rVV10 single points on the whole and its two parts in our DFT code (110 atoms): 363 s on 60 vCPUs (AMD EPYC)."]}